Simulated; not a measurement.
{"formula": "HfB2O5", "space_group": "P2_1/c", "property": "the elastic constants, and the bulk, shear and Young's moduli", "method": {"name": "small strains, starting from the crystal as relaxed in AM05", "program": "VASP 6.6.1", "run_in": "AM05", "as_run": ["VASP strained the relaxed crystal, in AM05."], "in_general": "The cell is strained slightly along each independent direction, its atoms are relaxed, and the elastic constants are read from the stresses, in the ground state's own method and magnetic order. The moduli are Hill's means for a dense polycrystal at 0 K. They say how a perfect crystal gives at first, and nothing of when it yields or breaks. Our DFT code, VASP or ABINIT gives the forces and stresses, and our own scripts fit the constants to them. Outside our DFT code they also relax the atoms, and they correct VASP's stress for its cutoff."}, "notes": ["VASP strained the relaxed crystal, in AM05."], "values": {"bulk_modulus_in_GPa": 230, "shear_modulus_in_GPa": 141, "Young's_modulus_in_GPa": 352}, "structure": {"cell": {"a": 4.379, "b": 6.898, "c": 8.971, "beta": 90.61}, "sites": [["Hf", "4e", 0.0005, 0.1119, 0.1707], ["B", "4e", 0.4651, 0.0875, 0.6674], ["B", "4e", 0.4725, 0.7289, 0.5762], ["O", "4e", 0.2113, 0.5909, 0.8199], ["O", "4e", 0.2298, 0.5969, 0.5319], ["O", "4e", 0.3039, 0.1549, 0.8087], ["O", "4e", 0.3298, 0.6047, 0.1508], ["O", "4e", 0.3476, 0.2228, 0.5557]], "relaxed_in": "AM05", "starting_structure": "a calculated one from the Materials Project"}, "notes_on_the_results": {"notes": ["Elastic constants in GPa (atoms relaxed under strains of about 1%, x along a and y in the plane of a and b): C₁₁ = 402, C₁₂ = 143, C₁₃ = 106, C₂₂ = 450, C₂₃ = 151, C₃₃ = 443, C₄₄ = 151, C₅₅ = 134, C₆₆ = 130, C₁₅ = −29.6, C₂₅ = −2.6, C₃₅ = −29.7, C₄₆ = −10.4.", "A polycrystal, by Hill's mean: bulk modulus 230 GPa, shear modulus 141 GPa, Young's modulus 352 GPa, Poisson's ratio 0.24."]}, "run_times": {"this_calculation": ["The learned potential PET-OMat, finite-difference Hessian to precondition DFT's relaxation, 9 runs (32 atoms): 14 to 23 s each on 4 vCPUs (AMD EPYC), summing to 2.8 min.", "VASP, AM05 relaxation in a fixed cell for the elastic constants, 9 runs (32 atoms, 72 k-points): from 3.6 min (3 steps) to 24 min (4 steps) on 32 vCPUs, summing to 80 min.", "Together these used 43 vCPU-hours."]}}